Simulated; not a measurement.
{"formula": "Pt5Ga2Al", "space_group": "Pbam", "property": "plasma frequency and Fermi velocity", "method": {"name": "r²SCAN", "program": "The DFT code and BoltzTraP2 26.3.1", "known_error": "In our tests on 28 metals, its plasma frequencies missed the measured ones by 13% in the median and were mostly too high, most of all in the magnets Fe and FeSn, at 1.7 and 2.6 times the measured."}, "notes": ["BoltzTraP2 interpolated the bands from 1044 irreducible k-points. The sums over the Fermi surface are at 300 K, without spin–orbit coupling. The plasma frequency is Drude's, unscreened. All electrons are taken to have one mean free path λ, which isn't calculated. Correlations that make electrons heavier are left out."], "values": {"plasma_frequency_eV": 3.8, "rms_fermi_velocity_1e5_m_per_s": 5.47, "resistivity_times_mean_free_path_1e-16_ohm_m2": 20.2, "lowest_plasma_frequency_eV": 3.32, "highest_plasma_frequency_eV": 4.53, "resistivity_times_mean_free_path_along_best_axis_1e-16_ohm_m2": 15.6, "resistivity_times_mean_free_path_along_worst_axis_1e-16_ohm_m2": 25.0}, "structure": {"cell": {"a": 5.454, "b": 10.924, "c": 3.965}, "sites": [["Pt", "2a", 0, 0, 0], ["Pt", "4g", 0.0712, 0.2719, 0], ["Pt", "4h", 0.2083, 0.6066, 0.5], ["Ga", "4h", 0.179, 0.8599, 0.5], ["Al", "2c", 0, 0.5, 0]], "relaxed_in": "r²SCAN", "starting_structure": "a calculated one from the Alexandria database"}, "ground_state": {"method": "r²SCAN", "program": "dft", "energy_above_hull_meV_per_atom": 23, "magnetic_order": "none"}, "notes_on_the_results": {"notes": ["The plasma frequency is 4.53 eV along b, 3.43 along c and 3.32 along a, with a root mean square of 3.80. On their own k-mesh, these sums have 0.27 states per eV and atom at the Fermi level.", "The resistivity times λ is 15.6 × 10⁻¹⁶ Ω m² along b, 22.6 along c and 25.0 along a, with a harmonic mean of 20.2."]}, "run_times": {"this_property": ["r²SCAN single point with band energies, 8 runs (16 atoms, 180 k-points): from 14 s (bands at 64 k-points) to 44 s (bands at 522 k-points) on 16 vCPUs, summing to 3.7 min.", "BoltzTraP2, band interpolation and Boltzmann transport, 4 runs (16 atoms): from 7 s (6 bands, 64 irreducible k-points) to 13 s (6 bands, 1,044 irreducible k-points) on 4 vCPUs (AMD EPYC), summing to 34 s.", "Together these used 61 vCPU-minutes."]}}